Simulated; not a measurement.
{"formula": "Fe38O39", "space_group": "P-1", "property": "electric field gradients and quadrupole couplings", "method": {"name": "r²SCAN+U (U = 2.5 eV on Fe)", "program": "dft", "known_error": "In our tests on 74 crystals, none a known magnet or with a U, 83 quadrupole couplings lay typically 10% from the measured ones, but small ones can be far off, and in four salts with nearly degenerate d orbitals Fe's Mössbauer splittings were mostly 1.6 to 3 times too large."}, "notes": ["The gradients are for atoms at rest. Vzz is the tensor's principal value of largest size. A coupling is the size of eQVzz/h, for the isotope's tabulated quadrupole moment Q (Stone, IAEA, INDC(NDS)-0833, 2021). A site's number counts its element's sites in the structure's order.", "The gradients are those of the magnetic state, whose order, uneven filling of the orbitals or slight distortion can give a site a gradient or an asymmetry that the structure's symmetry forbids. Where it makes a site's atoms differ, the largest is given. An NQR line leaves out the hyperfine field of that order, which would split it.", "The remaining notes are on the crystal's structure and ground state.", "In our tests on oxides, the gap in r²SCAN with a U missed measured ones by 0.5 eV on average, and was about as often too wide as too narrow.", "r²SCAN+U can choose the wrong magnetic order, or give one to a crystal that really has none."], "caution": "Some of these results are doubtful; see the notes after them.", "structure": {"cell": {"a": 10.136, "b": 10.106, "c": 10.166, "alpha": 100.71, "beta": 113.71, "gamma": 114.04}, "sites": [["Fe", "2i", 0.0034, 0.1624, 0.1598], ["Fe", "2i", 0.0782, 0.0637, 0.6777], ["Fe", "2i", 0.0785, 0.3976, 0.0135], ["Fe", "2i", 0.0779, 0.7268, 0.3536], ["Fe", "2i", 0.1559, 0.3049, 0.5239], ["Fe", "2i", 0.151, 0.6267, 0.8476], ["Fe", "2i", 0.1542, 0.9583, 0.1931], ["Fe", "2i", 0.2237, 0.5324, 0.3787], ["Fe", "2i", 0.2217, 0.845, 0.698], ["Fe", "2i", 0.2347, 0.1935, 0.0364], ["Fe", "2i", 0.303, 0.0883, 0.5514], ["Fe", "2i", 0.3065, 0.7537, 0.2188], ["Fe", "2i", 0.31, 0.4215, 0.8893], ["Fe", "2i", 0.3751, 0.6483, 0.7303], ["Fe", "2i", 0.3901, 0.3216, 0.396], ["Fe", "2i", 0.3881, 0.9859, 0.0672], ["Fe", "2i", 0.4567, 0.211, 0.9074], ["Fe", "2i", 0.4618, 0.5545, 0.244], ["Fe", "2i", 0.4697, 0.8893, 0.5784], ["O", "1a", 0, 0, 0], ["O", "2i", 0.004, 0.6781, 0.6928], ["O", "2i", 0.0582, 0.5559, 0.17], ["O", "2i", 0.0761, 0.215, 0.8463], ["O", "2i", 0.0627, 0.8905, 0.5165], ["O", "2i", 0.1495, 0.4592, 0.7049], ["O", "2i", 0.1601, 0.7836, 0.0277], ["O", "2i", 0.1726, 0.1387, 0.3674], ["O", "2i", 0.2366, 0.3761, 0.204], ["O", "2i", 0.2372, 0.0225, 0.8659], ["O", "2i", 0.2483, 0.6997, 0.5521], ["O", "2i", 0.2913, 0.9114, 0.3821], ["O", "2i", 0.3107, 0.5943, 0.0399], ["O", "2i", 0.3158, 0.2694, 0.7247], ["O", "2i", 0.3752, 0.819, 0.9014], ["O", "2i", 0.3703, 0.1404, 0.2146], ["O", "2i", 0.3857, 0.4891, 0.5629], ["O", "2i", 0.4554, 0.7245, 0.4091], ["O", "2i", 0.4537, 0.0455, 0.729], ["O", "2i", 0.4688, 0.3815, 0.0863]], "relaxed_in": "r²SCAN+U (U = 2.5 eV on Fe)", "starting_structure": "a calculated one from the Materials Project"}, "values": {"sites": {"Fe1": {"Vzz_1e21_V_per_m2": 12.8, "asymmetry": 0.04}, "Fe2": {"Vzz_1e21_V_per_m2": 15.5, "asymmetry": 0.23}, "Fe3": {"Vzz_1e21_V_per_m2": 15.8, "asymmetry": 0.12}, "Fe4": {"Vzz_1e21_V_per_m2": 13.0, "asymmetry": 0.24}, "Fe5": {"Vzz_1e21_V_per_m2": 16.7, "asymmetry": 0.08}, "Fe6": {"Vzz_1e21_V_per_m2": 1.61, "asymmetry": 0.92}, "Fe7": {"Vzz_1e21_V_per_m2": 16.6, "asymmetry": 0.14}, "Fe8": {"Vzz_1e21_V_per_m2": 17.6, "asymmetry": 0.16}, "Fe9": {"Vzz_1e21_V_per_m2": 16.0, "asymmetry": 0.02}, "Fe10": {"Vzz_1e21_V_per_m2": 16.2, "asymmetry": 0.22}, "Fe11": {"Vzz_1e21_V_per_m2": 15.8, "asymmetry": 0.15}, "Fe12": {"Vzz_1e21_V_per_m2": 15.2, "asymmetry": 0.2}, "Fe13": {"Vzz_1e21_V_per_m2": 16.3, "asymmetry": 0.12}, "Fe14": {"Vzz_1e21_V_per_m2": 13.1, "asymmetry": 0.18}, "Fe15": {"Vzz_1e21_V_per_m2": 15.2, "asymmetry": 0.14}, "Fe16": {"Vzz_1e21_V_per_m2": 15.5, "asymmetry": 0.1}, "Fe17": {"Vzz_1e21_V_per_m2": 16.1, "asymmetry": 0.03}, "Fe18": {"Vzz_1e21_V_per_m2": 14.9, "asymmetry": 0.15}, "Fe19": {"Vzz_1e21_V_per_m2": 16.0, "asymmetry": 0.17}, "O1": {"Vzz_1e21_V_per_m2": -0.49, "asymmetry": 0.88, "Vzz_axis": "at 43° to its shortest bond (to Fe)", "isotope": "17O", "quadrupole_coupling_size_MHz": 0.302, "highest_NQR_line_MHz": 0.081}, "O2": {"Vzz_1e21_V_per_m2": -2.61, "asymmetry": 0.31, "Vzz_axis": "towards a neighbouring Fe", "isotope": "17O", "quadrupole_coupling_size_MHz": 1.61, "highest_NQR_line_MHz": 0.475}, "O3": {"Vzz_1e21_V_per_m2": -1.1, "asymmetry": 0.47, "Vzz_axis": "at 78° to its shortest bond (to Fe)", "isotope": "17O", "quadrupole_coupling_size_MHz": 0.678, "highest_NQR_line_MHz": 0.196}, "O4": {"Vzz_1e21_V_per_m2": -0.88, "asymmetry": 0.55, "Vzz_axis": "at 38° to its shortest bond (to Fe)", "isotope": "17O", "quadrupole_coupling_size_MHz": 0.544, "highest_NQR_line_MHz": 0.155}, "O5": {"Vzz_1e21_V_per_m2": 1.05, "asymmetry": 0.64, "Vzz_axis": "at 40° to its shortest bond (to Fe)", "isotope": "17O", "quadrupole_coupling_size_MHz": 0.65, "highest_NQR_line_MHz": 0.183}, "O6": {"Vzz_1e21_V_per_m2": -3.61, "asymmetry": 0.38, "Vzz_axis": "towards a neighbouring Fe", "isotope": "17O", "quadrupole_coupling_size_MHz": 2.23, "highest_NQR_line_MHz": 0.653}, "O7": {"Vzz_1e21_V_per_m2": 1.2, "asymmetry": 0.16, "Vzz_axis": "towards a neighbouring Fe", "isotope": "17O", "quadrupole_coupling_size_MHz": 0.746, "highest_NQR_line_MHz": 0.222}, "O8": {"Vzz_1e21_V_per_m2": -0.68, "asymmetry": 0.69, "Vzz_axis": "at 75° to its shortest bond (to Fe)", "isotope": "17O", "quadrupole_coupling_size_MHz": 0.418, "highest_NQR_line_MHz": 0.116}, "O9": {"Vzz_1e21_V_per_m2": -0.65, "asymmetry": 0.23, "Vzz_axis": "at 49° to its shortest bond (to Fe)", "isotope": "17O", "quadrupole_coupling_size_MHz": 0.402, "highest_NQR_line_MHz": 0.119}, "O10": {"Vzz_1e21_V_per_m2": -0.83, "asymmetry": 0.72, "Vzz_axis": "at 23° to its shortest bond (to Fe)", "isotope": "17O", "quadrupole_coupling_size_MHz": 0.515, "highest_NQR_line_MHz": 0.143}, "O11": {"Vzz_1e21_V_per_m2": -3.24, "asymmetry": 0.17, "Vzz_axis": "towards a neighbouring Fe", "isotope": "17O", "quadrupole_coupling_size_MHz": 2.01, "highest_NQR_line_MHz": 0.598}, "O12": {"Vzz_1e21_V_per_m2": -0.53, "asymmetry": 0.69, "Vzz_axis": "at 48° to its shortest bond (to Fe)", "isotope": "17O", "quadrupole_coupling_size_MHz": 0.331, "highest_NQR_line_MHz": 0.092}, "O13": {"Vzz_1e21_V_per_m2": 1.3, "asymmetry": 0.5, "Vzz_axis": "towards a neighbouring Fe", "isotope": "17O", "quadrupole_coupling_size_MHz": 0.807, "highest_NQR_line_MHz": 0.232}, "O14": {"Vzz_1e21_V_per_m2": 0.38, "asymmetry": 0.86, "Vzz_axis": "at 15° to its shortest bond (to Fe)", "isotope": "17O", "quadrupole_coupling_size_MHz": 0.235, "highest_NQR_line_MHz": 0.064}, "O15": {"Vzz_1e21_V_per_m2": -1.32, "asymmetry": 0.97, "isotope": "17O", "quadrupole_coupling_size_MHz": 0.818, "highest_NQR_line_MHz": 0.217}, "O16": {"Vzz_1e21_V_per_m2": -0.74, "asymmetry": 0.58, "Vzz_axis": "at 88° to its shortest bond (to Fe)", "isotope": "17O", "quadrupole_coupling_size_MHz": 0.457, "highest_NQR_line_MHz": 0.13}, "O17": {"Vzz_1e21_V_per_m2": 1.04, "asymmetry": 0.57, "Vzz_axis": "at 35° to its shortest bond (to Fe)", "isotope": "17O", "quadrupole_coupling_size_MHz": 0.642, "highest_NQR_line_MHz": 0.182}, "O18": {"Vzz_1e21_V_per_m2": -0.67, "asymmetry": 0.57, "Vzz_axis": "at 46° to its shortest bond (to Fe)", "isotope": "17O", "quadrupole_coupling_size_MHz": 0.414, "highest_NQR_line_MHz": 0.118}, "O19": {"Vzz_1e21_V_per_m2": -0.52, "asymmetry": 0.69, "Vzz_axis": "at 78° to its shortest bond (to Fe)", "isotope": "17O", "quadrupole_coupling_size_MHz": 0.322, "highest_NQR_line_MHz": 0.09}, "O20": {"Vzz_1e21_V_per_m2": -0.45, "asymmetry": 0.94, "Vzz_axis": "at 64° to its shortest bond (to Fe)", "isotope": "17O", "quadrupole_coupling_size_MHz": 0.281, "highest_NQR_line_MHz": 0.075}}}, "ground_state": {"method": "r²SCAN+U", "program": "dft", "energy_above_hull_meV_per_atom": 26, "magnetic_order": "antiferromagnetic"}, "notes_on_the_results": {"notes": ["By Löwdin's projections, O11's p orbital along the axis of Vzz holds 1.81 electrons, and the two across it 1.74 each on average; O2's p orbital along the axis of Vzz holds 1.79 electrons, and the two across it 1.74 each on average; O6's p orbital along the axis of Vzz holds 1.80 electrons, and the two across it 1.73 each on average. These counts move charge from anions to cations, so they compare only between sites with like neighbours, and to about 0.03 electron. In our tests an imbalance of under 0.2 electron followed the gradient poorly.", "Where the asymmetry is near 1, Vzz's sign and axis say little.", "The remaining notes are on the crystal's structure and ground state.", "The lowest calculated mixture of competing phases rests on the fitted energy of Fe, with which that metal's compounds are usually off by 0.1 eV for each of its atoms, and seldom by over 0.3. Alloys and other metal-rich compounds of Fe are left out in r²SCAN+U, and one of them might lower the mixture.", "The electrons with a U may settle in several states, and the search for others didn't end, so a lower one may have been missed."]}, "run_times": {"this_property": ["r²SCAN+U single point with electric field gradients (154 atoms, 32 k-points, spin-polarised): 12 min on 32 vCPUs (AMD EPYC).", "r²SCAN+U single point (154 atoms, 32 k-points, spin-polarised): 38 min on 32 vCPUs (Intel Xeon).", "Together these used 27 vCPU-hours."]}}